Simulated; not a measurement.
{"formula": "Ni14ZnAl", "space_group": "Amm2", "property": "magnetic ground state among collinear orders", "method": {"name": "r²SCAN", "program": "dft", "known_error": "On metals of V to Ni other than oxides and halides in our tests, it told rightly whether a magnet has a net moment or is an antiferromagnet in 82 of 96, made strong magnets' net moments 14% too large on average, and gave moments to 13 of 22 that have no magnetic order. Its competing phases and elements may have used any of our builds. Put on one zero, their energies agreed within 0.13 meV per atom in nine of ten, but about one magnetic run in fifty ended in another state."}, "notes": ["The moments are spins alone, and a site's is that within a sphere whose radius is about 0.4 of its atom's shortest bond.", "A label such as Ni1 counts that element's sites, in the structure's order.", "Moments that are too large can reverse the polarisation's sign, as they do in iron.", "In our tests r²SCAN made most magnetic metals' net moments too large, a few by over half. A weak moment can be several times too large, and even a large one may not be real."], "caution": "Some of these results are doubtful; see the notes after them.", "values": {"magnetic_order": "ferromagnetic", "kind_of_order_is_decided_in_this_method": true, "net_moment_μB_per_formula_unit": 8.37, "magnetisation_T": 0.57, "site_moments_μB": {"Ni1": 0.79, "Ni2": 0.8, "Ni3": 0.75, "Ni4": 0.71, "Ni5": 0.78, "Ni6": 0.4, "Ni7": 0.6}, "spin_polarisation_at_fermi_level_percent": -67, "list_of_orders": [{"order": "parallel spins", "energy_meV_per_magnetic_atom": 0}, {"order": "spins opposed in all of the Ni4–Ni4 pairs at 4.07 Å (0.7 μB on only 6/7 of the Ni)", "energy_meV_per_magnetic_atom": 5.6}, {"order": "no moments", "energy_meV_per_magnetic_atom": 81}]}, "structure": {"cell": {"a": 8.103, "b": 4.999, "c": 8.519}, "sites": [["Ni", "2a", 0, 0, 0.0001], ["Ni", "2a", 0, 0, 0.5], ["Ni", "4c", 0.2477, 0, 0.1675], ["Ni", "4c", 0.2486, 0, 0.6679], ["Ni", "4d", 0, 0.2499, 0.7493], ["Ni", "4e", 0.5, 0.2496, 0.087], ["Ni", "8f", 0.2475, 0.2492, 0.9184], ["Zn", "2b", 0.5, 0, 0.3383], ["Al", "2b", 0.5, 0, 0.8381]], "relaxed_in": "r²SCAN", "starting_structure": "a calculated one from the Alexandria database"}, "ground_state": {"method": "r²SCAN", "program": "dft", "energy_above_hull_meV_per_atom": 54}, "notes_on_the_results": {"notes": ["By their coarse meshes of k-points, the list's energies can be several meV off.", "The polarisation is averaged over about 0.1 eV, and is negative since it favours the minority spin.", "This is the lowest state found from 14 collinear starts. The list's distances and energies, per magnetic atom, are from rougher runs with fewer k-points, on the structure relaxed from parallel spins. With the two compared states relaxed and with the full k-points, the best other state lies 6.4 meV per magnetic atom higher. The atoms that count as magnetic here are 6/7 of the Ni."]}}